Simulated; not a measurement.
{"series": "A free film of a compound in the phase tetragonal (P4₂/nmc) with (001) faces, 6 layers of cations thick, at its crystal's own lattice, with 1 × (O replaced by 2 F) on each face of the cell", "what_changes": "the compound", "about": "These values are gathered from the members' own records, and the series may have further members that aren't given here. A pair of members is compared in the methods that have both. The methods disagree on it if two put it in opposite orders, each by more than any stated margin, and it's otherwise too close to tell if one is within that margin. Signs are counted likewise. A percentage is null where the mean size is within the margin. Agreement between methods doesn't show that they're right.", "quantities": [{"quantity": "the film's energy over the compound's usual crystal, against free HF and H2O at 0 K, in meV per cation", "methods_and_checks": ["Single points, in VASP unless another code is named, on r²SCAN+rVV10 structures that the learned potential PET-MAD searched, at 0 K with static nuclei. One-shot HSE06 is HSE06's energy and levels on r²SCAN+rVV10's orbitals, without self-consistency. It hasn't been checked against measurements. A search with twice the effort, from another seed, found a lower form, by over 0.02 J/m², in 3 of 34 films with an ending or moved ions that keep their phase. The largest gain was 0.09 J/m², or 8% of their mean surface energy. The records give the forms so found, but a film with no such start may have missed as much."], "members": [{"member": "HfO2", "note": "It has left its phase, as it was cut. The bare film that its change counts from is only metastable, 0.19 J/m² over one that has left the phase, in r²SCAN+rVV10.", "r²SCAN+rVV10": 80.1, "r²SCAN": 30.5, "PBEsol": 46.8, "LDA": 38.1, "one-shot HSE06": 26.5, "HSE06": 25.2}, {"member": "ZrO2", "note": "It has left its phase, as it was cut. The bare film that its change counts from is only metastable, 0.03 J/m² over one that has left the phase, in r²SCAN+rVV10.", "r²SCAN+rVV10": 43.6, "r²SCAN": -2.7, "PBEsol": 9.3, "LDA": 3.7, "one-shot HSE06": -9.8, "HSE06": -10.5}, {"member": "Hf0.5Zr0.5O2", "note": "It has left its phase, as it was cut. The bare film that its change counts from is only metastable, 0.13 J/m² over one that has left the phase, in r²SCAN+rVV10.", "r²SCAN+rVV10": 59.9, "r²SCAN": 12.2, "PBEsol": 26.3, "LDA": 19.9, "one-shot HSE06": 7.2, "HSE06": 6.3}], "agreement": {"margin": 3.0, "all methods": {"on_each_member's_sign": {"agree": 2, "disagree": 1}, "on_each_pair's_order": {"agree": 3, "disagree": 0}}, "r²SCAN against r²SCAN+rVV10": {"on_each_member's_sign": {"agree": 2, "disagree": 0, "too_close_to_tell": 1}, "on_each_pair's_order": {"agree": 3, "disagree": 0}, "mean_difference": -47.9, "mean_absolute_difference_as_percent_of_the_mean_size": 78.2, "mean_absolute_difference_in_changes_between_members_as_percent_of_their_mean_size": 9.0}, "PBEsol against r²SCAN+rVV10": {"on_each_member's_sign": {"agree": 3, "disagree": 0}, "on_each_pair's_order": {"agree": 3, "disagree": 0}, "mean_difference": -33.7, "mean_absolute_difference_as_percent_of_the_mean_size": 55.1, "mean_absolute_difference_in_changes_between_members_as_percent_of_their_mean_size": 2.7}, "LDA against r²SCAN+rVV10": {"on_each_member's_sign": {"agree": 3, "disagree": 0}, "on_each_pair's_order": {"agree": 3, "disagree": 0}, "mean_difference": -40.6, "mean_absolute_difference_as_percent_of_the_mean_size": 66.4, "mean_absolute_difference_in_changes_between_members_as_percent_of_their_mean_size": 5.8}, "one-shot HSE06 against r²SCAN+rVV10": {"on_each_member's_sign": {"agree": 2, "disagree": 1}, "on_each_pair's_order": {"agree": 3, "disagree": 0}, "mean_difference": -53.2, "mean_absolute_difference_as_percent_of_the_mean_size": 87.0, "mean_absolute_difference_in_changes_between_members_as_percent_of_their_mean_size": 2.5}, "HSE06 against r²SCAN+rVV10": {"on_each_member's_sign": {"agree": 2, "disagree": 1}, "on_each_pair's_order": {"agree": 3, "disagree": 0}, "mean_difference": -54.2, "mean_absolute_difference_as_percent_of_the_mean_size": 88.6, "mean_absolute_difference_in_changes_between_members_as_percent_of_their_mean_size": 3.6}}}, {"quantity": "the film's gap, in eV", "methods_and_checks": ["Single points, in VASP unless another code is named, on r²SCAN+rVV10 structures that the learned potential PET-MAD searched, at 0 K with static nuclei. One-shot HSE06 is HSE06's energy and levels on r²SCAN+rVV10's orbitals, without self-consistency. The crystals' ionisation energies in HSE06, one-shot or self-consistent, against 9 from photoemission on oxides and GaN: 7% off on average (our mark is 10%), and 3 are too large in size; the changes between them are 71% off (mark 50%), and 24 of 27 go the right way. This missed our marks. A search with twice the effort, from another seed, found a lower form, by over 0.02 J/m², in 3 of 34 films with an ending or moved ions that keep their phase. The largest gain was 0.09 J/m², or 8% of their mean surface energy. The records give the forms so found, but a film with no such start may have missed as much. One-shot gaps are wider than self-consistent ones by 10% in TiO2, 32% in CeO2, and within 5% of them in our other compounds that had both."], "members": [{"member": "HfO2", "note": "It has left its phase, as it was cut. The bare film that its change counts from is only metastable, 0.19 J/m² over one that has left the phase, in r²SCAN+rVV10.", "r²SCAN+rVV10": 4.7, "one-shot HSE06": 5.98, "HSE06": 5.85}, {"member": "ZrO2", "note": "It has left its phase, as it was cut. The bare film that its change counts from is only metastable, 0.03 J/m² over one that has left the phase, in r²SCAN+rVV10.", "r²SCAN+rVV10": 4.46, "one-shot HSE06": 5.72, "HSE06": 5.6}, {"member": "Hf0.5Zr0.5O2", "note": "It has left its phase, as it was cut. The bare film that its change counts from is only metastable, 0.13 J/m² over one that has left the phase, in r²SCAN+rVV10.", "r²SCAN+rVV10": 4.55, "one-shot HSE06": 5.82, "HSE06": 5.7}], "agreement": {"margin": 0.05, "all methods": {"on_each_member's_sign": {"agree": 3, "disagree": 0}, "on_each_pair's_order": {"agree": 3, "disagree": 0}}, "one-shot HSE06 against r²SCAN+rVV10": {"on_each_member's_sign": {"agree": 3, "disagree": 0}, "on_each_pair's_order": {"agree": 3, "disagree": 0}, "mean_difference": 1.27, "mean_absolute_difference_as_percent_of_the_mean_size": 27.8, "mean_absolute_difference_in_changes_between_members_as_percent_of_their_mean_size": 8.3}, "HSE06 against r²SCAN+rVV10": {"on_each_member's_sign": {"agree": 3, "disagree": 0}, "on_each_pair's_order": {"agree": 3, "disagree": 0}, "mean_difference": 1.15, "mean_absolute_difference_as_percent_of_the_mean_size": 25.1, "mean_absolute_difference_in_changes_between_members_as_percent_of_their_mean_size": 4.2}}}, {"quantity": "the energy of the change from the bare film, against free HF and H2O at 0 K, in eV for each (O replaced by 2 F)", "methods_and_checks": ["Single points, in VASP unless another code is named, on r²SCAN+rVV10 structures that the learned potential PET-MAD searched, at 0 K with static nuclei. One-shot HSE06 is HSE06's energy and levels on r²SCAN+rVV10's orbitals, without self-consistency. It hasn't been checked against measurements. A search with twice the effort, from another seed, found a lower form, by over 0.02 J/m², in 3 of 34 films with an ending or moved ions that keep their phase. The largest gain was 0.09 J/m², or 8% of their mean surface energy. The records give the forms so found, but a film with no such start may have missed as much."], "members": [{"member": "HfO2", "note": "It has left its phase, as it was cut. The bare film that its change counts from is only metastable, 0.19 J/m² over one that has left the phase, in r²SCAN+rVV10.", "r²SCAN+rVV10": -3.102, "r²SCAN": -3.059, "PBEsol": -2.819, "LDA": -3.233, "one-shot HSE06": -2.889, "HSE06": -2.886}, {"member": "ZrO2", "note": "It has left its phase, as it was cut. The bare film that its change counts from is only metastable, 0.03 J/m² over one that has left the phase, in r²SCAN+rVV10.", "r²SCAN+rVV10": -2.764, "r²SCAN": -2.728, "PBEsol": -2.6, "LDA": -2.99, "one-shot HSE06": -2.686, "HSE06": -2.689}, {"member": "Hf0.5Zr0.5O2", "note": "It has left its phase, as it was cut. The bare film that its change counts from is only metastable, 0.13 J/m² over one that has left the phase, in r²SCAN+rVV10.", "r²SCAN+rVV10": -2.931, "r²SCAN": -2.892, "PBEsol": -2.714, "LDA": -3.114, "one-shot HSE06": -2.786, "HSE06": -2.785}], "agreement": {"margin": 0.03, "all methods": {"on_each_member's_sign": {"agree": 3, "disagree": 0}, "on_each_pair's_order": {"agree": 3, "disagree": 0}}, "r²SCAN against r²SCAN+rVV10": {"on_each_member's_sign": {"agree": 3, "disagree": 0}, "on_each_pair's_order": {"agree": 3, "disagree": 0}, "mean_difference": 0.0393, "mean_absolute_difference_as_percent_of_the_mean_size": 1.3, "mean_absolute_difference_in_changes_between_members_as_percent_of_their_mean_size": 2.1}, "PBEsol against r²SCAN+rVV10": {"on_each_member's_sign": {"agree": 3, "disagree": 0}, "on_each_pair's_order": {"agree": 3, "disagree": 0}, "mean_difference": 0.221, "mean_absolute_difference_as_percent_of_the_mean_size": 7.5, "mean_absolute_difference_in_changes_between_members_as_percent_of_their_mean_size": 35.2}, "LDA against r²SCAN+rVV10": {"on_each_member's_sign": {"agree": 3, "disagree": 0}, "on_each_pair's_order": {"agree": 3, "disagree": 0}, "mean_difference": -0.18, "mean_absolute_difference_as_percent_of_the_mean_size": 6.1, "mean_absolute_difference_in_changes_between_members_as_percent_of_their_mean_size": 28.1}, "one-shot HSE06 against r²SCAN+rVV10": {"on_each_member's_sign": {"agree": 3, "disagree": 0}, "on_each_pair's_order": {"agree": 3, "disagree": 0}, "mean_difference": 0.145, "mean_absolute_difference_as_percent_of_the_mean_size": 5.0, "mean_absolute_difference_in_changes_between_members_as_percent_of_their_mean_size": 39.9}, "HSE06 against r²SCAN+rVV10": {"on_each_member's_sign": {"agree": 3, "disagree": 0}, "on_each_pair's_order": {"agree": 3, "disagree": 0}, "mean_difference": 0.146, "mean_absolute_difference_as_percent_of_the_mean_size": 5.0, "mean_absolute_difference_in_changes_between_members_as_percent_of_their_mean_size": 41.7}}}]}